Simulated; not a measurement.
{"formula": "Ru2SeS3", "space_group": "P2_1", "property": "surface energy and band edges", "of": {"face": "(0 1 0)", "terminations": ["SeS, with 2 Ru at 0.65 Å beneath it as cut", "2 S, with 2 Ru at 0.66 Å beneath it as cut"]}, "method": {"name": "r²SCAN on a slab, with HSE06 for the band edges that are marked so", "program": "dft", "known_error": "In our tests on ten faces, ionisation energies were on average 0.4 eV off in HSE06 and 0.8 in r²SCAN, and up to 1.1 and 1.7 too low (MgO), and seven faces' affinities 0.3 and 0.4 eV off on average, and up to 0.9 and 1.2; the surface energy is untested."}, "notes": ["The band edges are the crystal's own, and leave out the face's states in the gap, which either side may hold.", "The cut breaks 9.2 Ru–S (2.35 to 2.40 Å) and 3.1 Ru–Se (2.43 Å) bonds per nm², for the two new faces together.", "The slab's two sides differ, so its energy and stress are their means, and any pair of numbers is in the order of the terminations.", "The slab is bare and stoichiometric. A learned potential (PET-OMat) chose its cut and starting positions, from which r²SCAN relaxed it, with its middle held. A reconstruction may have been missed."], "structure": {"cell": {"a": 5.72, "b": 5.721, "c": 5.724, "beta": 90.69}, "sites": [["Ru", "2a", -0.0001, 0, 0.2594], ["Ru", "2a", 0.4925, 0.5082, 0.2515], ["Se", "2a", 0.1172, 0.8889, 0.8667], ["S", "2a", 0.1155, 0.6205, 0.3681], ["S", "2a", 0.3869, 0.1188, 0.3642], ["S", "2a", 0.3878, 0.3928, 0.8591]], "relaxed_in": "r²SCAN", "starting_structure": "a calculated one from the Materials Project", "slab": {"atoms": 36, "thickness_A": 17.2, "surface_cell": {"a": 5.72, "b": 5.72, "gamma": 89.3}}}, "values": {"mean_surface_energy_J_per_m2": 1.17, "ionisation_energy_eV": [5.35, 5.39], "electron_affinity_eV": [4.64, 4.68], "ionisation_energy_hse06_eV": [5.82, 5.88], "electron_affinity_hse06_eV": [4.31, 4.36], "filled_surface_states_above_valence_top_eV": 0.21, "mean_tensile_surface_stress_averaged_over_directions_N_per_m": 0.3, "outer_atoms_move_out_from_slab_middle_A": [{"Se": 0.07, "S": -0.08}, {"S": -0.06}]}, "ground_state": {"method": "r²SCAN", "program": "dft", "energy_above_hull_meV_per_atom": 25, "magnetic_order": "none"}, "notes_on_the_results": {"notes": ["The band edges in HSE06 rest on its gap for the crystal, of 1.52 eV. In our tests on eight semiconductors of Ru or Ir, HSE06's gaps were 0.3 eV wider than measured on average, and r²SCAN's were the nearer in six.", "The remaining notes are on the crystal's structure and ground state.", "At its size, the gap in r²SCAN is typically 20 to 40% too narrow, by our tests, and can be under half the real one."]}, "run_times": {"this_property": ["The learned potential PET-OMat, first guess at the structure, which DFT may not use (12 atoms): 14 s on 4 vCPUs (AMD EPYC).", "The learned potential PET-OMat, screening and relaxations of candidate slabs, 3 runs (at most 128 atoms): from 52 s (1 face) to 5.1 min (12 faces) on 16 vCPUs, summing to 6.9 min.", "r²SCAN relaxation in a fixed cell, 6 runs (16 k-points, cell with vacuum): from 14 s (24 atoms, 5 steps) to 42 s (36 atoms, 5 steps) on 16 vCPUs, summing to 2.3 min.", "r²SCAN single point, 7 runs: from 19 s (12 atoms, 150 k-points) to 67 s (24 atoms, 25 k-points, cell with vacuum) on 4 vCPUs (Intel Xeon), summing to 3.5 min.", "r²SCAN single point, 7 runs (25 k-points, cell with vacuum): from 8 s (24 atoms) to 48 s (36 atoms) on 16 vCPUs, summing to 2.8 min.", "r²SCAN single point with band energies, 3 runs (36 atoms, 25 k-points, cell with vacuum): from 60 s to 1.8 min (both of those: bands at 38 k-points) on 16 vCPUs (Intel Xeon), summing to 4.3 min.", "r²SCAN single point with band energies, 2 runs (12 atoms, bands at 1 k-point): 28 s (90 k-points) and 32 s (5×5×5 k-mesh) on 4 vCPUs (Intel Xeon).", "HSE06 single point with band energies (12 atoms, 90 k-points, bands at 3 k-points): 30 s on 16 vCPUs (Intel Xeon).", "HSE06 single point, 3 runs (24 atoms, 9 k-points, cell with vacuum): 23 to 27 s each on 16 vCPUs (AMD EPYC), summing to 76 s.", "Together these used 5.1 vCPU-hours.", "These runs were for 3 cuts of its faces together."]}}